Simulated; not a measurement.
{"material": "amorphous Si₄₄H₂₄C₂₀N₁₂ at 2.240 g/cm³", "family": "covalent amorphous films", "design": {"base": "Si", "second": "C", "second_percent": 20, "third": "H", "third_percent": 24, "fourth": "N", "fourth_percent": 12, "packing": 92}, "nominal_atomic_percent": {"C": 20.0, "H": 24.0, "N": 12.0, "Si": 44.0}, "method": "One cell of this glass, which learned potentials quenched from the melt and DFT then relaxed. One cell's values scatter about the glass's. Springs hindered gas molecules from forming while it was hot, and where there is Si they also hinder any O from bonding to C or H. The density is an input. So fast a quench leaves far more dangling bonds than a real film has, and the composition may really crystallise or unmix. VASP then calculated the cells in r²SCAN+rVV10 at one k-point, without spin. A cell counts as relaxed if no force is over 0.15 eV/Å. A learned potential proposes how the ions follow a strain or a field, and directions in which it slides are pinned. That can leave one cell's modulus a fifth too high. The moduli are Voigt's averages, an upper bound. Neighbours are counted within 0.4 Å of the sum of their covalent radii but not across four-membered rings, and their means are over the atoms other than hydrogen. The mean bond length averages each kind of bond's median, and leaves out bonds to hydrogen. The formation energy is from the elements' crystals and molecules, whose runs had their own cutoff and k-meshes, with no correction. The electrons' responses are plain r²SCAN's. The spectrum is of independent electrons on a finer mesh, with the empty bands raised by HSE06's shift. The index is at 633 nm, from ε∞ in a finite field, with that spectrum's dispersion. A defect's absorption can pull a cell's index below √ε∞.", "check_against_measurements": {"summary": "Against measurements on deposited films, at their measured densities, this method's mean error, and its root-mean-square error in a change, were: Young's modulus 15% high and 31% (9 cases, and 4 with no value); index 31% high and 76% (10 cases, and 7 with no value); dielectric constant κ 4% low and 23% (13 cases, and 1 with no value). Over amorphous materials of all sorts, they were 1% high and 2% for 50 bond lengths, and 1% high and 13% for 53 coordination numbers. The index did no better than predicting no change. No formation energy or thermal conductivity was compared.", "properties": {"Young's modulus": {"bar": "missed, with an error in a change of 31%, against a bar of 22% and 143% for predicting no change", "least_change_taken_as_resolved": "37%"}, "dielectric constant κ": {"bar": "missed, with an error in a change of 23%, against a bar of 15% and 40% for predicting no change", "least_change_taken_as_resolved": "27%"}, "mean bond length": {"bar": "missed, with an error in a change of 2.7% among films, against a bar of 2% and 22% for predicting no change", "least_change_taken_as_resolved": "4%"}, "mean coordination number": {"bar": "missed, with an error in a change of 13% (15% among films), against a bar of 10% and 69% for predicting no change", "least_change_taken_as_resolved": "17%"}}, "failed": {"refractive index": "an error in a change of 76%, against a bar of 3.5% and 18% for predicting no change"}}, "atoms_in_the_cell": {"C": 24, "H": 29, "N": 15, "Si": 53}, "density_g_per_cm3": 2.24, "youngs_modulus_gpa": 117.661, "mean_coordination": 3.793, "mean_bond_length_angstrom": 1.915, "formation_energy_ev_per_atom": -0.103, "pressure_gpa": -1.692, "bulk_modulus_gpa": 64.466, "shear_modulus_gpa": 49.197, "failures": [], "structure_from_the_learned_potential": {"cubic_cell_side_angstrom": 11.433, "positions_angstrom": {"C": [[11.376, 4.267, 7.448], [8.674, 10.761, 8.123], [10.597, 3.101, 4.76], [10.754, 9.064, 9.873], [10.884, 8.454, 4.721], [9.257, 5.845, 4.252], [6.371, 6.159, 3.146], [6.83, 1.216, 6.182], [5.39, 9.003, 1.732], [8.237, 8.602, 3.292], [2.459, 6.024, 7.442], [2.182, 8.516, 5.821], [7.13, 9.777, 10.355], [0.849, 5.886, 5.03], [4.779, 8.206, 7.353], [2.517, 8.993, 8.852], [0.101, 10.347, 7.231], [9.391, 11.251, 5.127], [8.373, 3.959, 6.62], [2.02, 3.804, 9.201], [2.417, 3.524, 5.686], [9.821, 0.999, 2.454], [1.453, 1.483, 7.901], [4.359, 10.705, 6.511]], "H": [[2.117, 1.054, 1.045], [1.789, 1.481, 10.655], [7.758, 1.787, 8.809], [4.636, 4.412, 6.974], [1.101, 4.13, 3.072], [8.601, 6.439, 1.686], [0.862, 4.656, 0.696], [10.85, 4.572, 10.362], [10.031, 6.413, 9.444], [5.278, 0.337, 10.55], [11.299, 2.323, 0.534], [7.852, 5.543, 8.76], [8.764, 3.504, 9.376], [8.168, 7.297, 10.688], [6.981, 4.09, 1.469], [5.86, 3.637, 5.551], [6.064, 6.53, 0.495], [4.055, 6.567, 1.758], [9.131, 6.528, 6.904], [8.916, 2.46, 0.326], [10.661, 0.621, 9.694], [2.496, 7.303, 3.274], [1.171, 11.075, 9.818], [4.655, 1.774, 7.639], [5.229, 3.597, 3.076], [3.877, 1.699, 9.535], [5.827, 5.008, 10.347], [6.452, 3.608, 8.603], [9.31, 8.628, 6.616]], "N": [[3.681, 6.467, 10.032], [5.413, 8.49, 4.507], [0.609, 0.722, 4.886], [10.146, 1.618, 7.301], [10.116, 4.006, 2.114], [7.739, 3.418, 3.881], [0.138, 6.615, 2.372], [3.946, 6.13, 5.038], [2.397, 8.25, 0.514], [6.665, 6.356, 6.034], [7.437, 7.954, 8.219], [11.403, 7.41, 7.457], [7.065, 9.823, 6.101], [1.175, 6.685, 9.923], [6.914, 11.012, 3.57]], "Si": [[8.348, 5.752, 5.948], [1.222, 0.216, 6.501], [3.236, 9.271, 1.715], [7.315, 0.63, 8.006], [10.032, 2.431, 1.297], [5.562, 6.738, 4.714], [0.655, 5.924, 6.881], [2.424, 7.007, 4.698], [9.761, 9.617, 4.045], [6.75, 9.881, 0.706], [0.097, 3.82, 9.292], [9.953, 11.321, 6.935], [7.535, 11.248, 5.182], [0.787, 9.941, 8.965], [5.883, 10.906, 9.503], [8.143, 9.195, 7.284], [6.44, 9.306, 3.341], [10.467, 1.187, 4.282], [0.062, 4.999, 1.872], [10.853, 10.865, 2.053], [5.452, 7.047, 1.731], [11.14, 7.352, 9.198], [0.313, 8.713, 6.271], [7.945, 0.067, 2.158], [2.148, 0.48, 4.054], [7.089, 7.972, 9.915], [7.826, 4.105, 8.404], [8.747, 9.235, 1.609], [7.186, 2.998, 5.545], [2.519, 7.756, 10.321], [3.484, 2.169, 4.889], [4.924, 1.058, 6.364], [5.435, 9.301, 6.028], [2.402, 5.585, 9.222], [11.166, 1.636, 8.718], [5.385, 6.285, 9.732], [10.943, 6.787, 4.104], [8.161, 6.772, 3.069], [2.952, 7.826, 7.359], [4.224, 9.807, 8.266], [9.379, 4.071, 3.733], [1.873, 11.274, 1.877], [0.956, 8.137, 1.623], [0.893, 4.047, 4.667], [3.482, 4.995, 6.27], [1.599, 3.246, 7.365], [9.062, 10.254, 9.891], [10.092, 3.22, 6.563], [6.532, 4.268, 2.871], [10.679, 9.241, 0.341], [2.811, 10.299, 5.58], [2.446, 2.019, 9.45], [6.12, 6.972, 7.619]]}}, "structure_relaxed_by_dft": {"cubic_cell_side_angstrom": 11.433, "positions_angstrom": {"C": [[11.36, 4.267, 7.434], [8.651, 10.753, 8.126], [10.601, 3.096, 4.755], [10.75, 9.076, 9.933], [10.892, 8.478, 4.708], [9.262, 5.855, 4.244], [6.357, 6.158, 3.151], [6.811, 1.226, 6.182], [5.299, 9.004, 1.769], [8.21, 8.611, 3.293], [2.441, 6.018, 7.437], [2.169, 8.52, 5.813], [7.062, 9.781, 10.354], [0.847, 5.891, 5.018], [4.776, 8.196, 7.377], [2.503, 9.0, 8.841], [0.08, 10.339, 7.256], [9.382, 11.252, 5.132], [8.363, 3.966, 6.615], [2.021, 3.781, 9.174], [2.422, 3.512, 5.681], [9.831, 1.018, 2.455], [1.446, 1.46, 7.901], [4.347, 10.702, 6.55]], "H": [[2.122, 1.042, 0.993], [1.727, 1.471, 10.645], [7.776, 1.776, 8.796], [4.632, 4.401, 7.005], [1.179, 4.081, 3.087], [8.576, 6.428, 1.675], [0.945, 4.626, 0.726], [10.876, 4.559, 10.372], [10.008, 6.401, 9.453], [5.282, 0.388, 10.544], [11.41, 2.331, 0.593], [7.876, 5.542, 8.792], [8.827, 3.475, 9.333], [8.158, 7.331, 10.725], [6.974, 4.106, 1.451], [5.851, 3.664, 5.543], [6.187, 6.643, 0.525], [4.071, 6.487, 1.652], [9.15, 6.527, 6.911], [9.031, 2.485, 0.258], [10.687, 0.607, 9.694], [2.567, 7.274, 3.261], [1.194, 11.08, 9.838], [4.618, 1.791, 7.633], [5.219, 3.591, 3.075], [3.862, 1.639, 9.558], [5.823, 5.023, 10.364], [6.48, 3.591, 8.635], [9.298, 8.626, 6.579]], "N": [[3.68, 6.464, 10.007], [5.401, 8.491, 4.526], [0.617, 0.686, 4.886], [10.14, 1.615, 7.298], [10.155, 4.02, 2.118], [7.739, 3.436, 3.875], [0.166, 6.603, 2.378], [3.948, 6.132, 5.066], [2.414, 8.222, 0.492], [6.672, 6.364, 6.036], [7.442, 7.955, 8.222], [11.386, 7.413, 7.462], [7.054, 9.828, 6.102], [1.168, 6.69, 9.908], [6.91, 11.022, 3.566]], "Si": [[8.358, 5.764, 5.945], [1.218, 0.179, 6.521], [3.178, 9.301, 1.674], [7.304, 0.634, 7.994], [10.098, 2.44, 1.29], [5.557, 6.735, 4.721], [0.641, 5.926, 6.877], [2.429, 7.009, 4.695], [9.716, 9.61, 4.052], [6.654, 9.905, 0.703], [0.093, 3.819, 9.276], [9.938, 11.311, 6.944], [7.521, 11.254, 5.185], [0.784, 9.945, 8.989], [5.847, 10.937, 9.482], [8.138, 9.189, 7.275], [6.413, 9.312, 3.349], [10.472, 1.184, 4.292], [0.095, 5.001, 1.86], [10.791, 10.839, 2.015], [5.441, 7.043, 1.729], [11.112, 7.349, 9.205], [0.307, 8.718, 6.28], [7.936, 0.076, 2.128], [2.162, 0.473, 4.048], [7.083, 7.975, 9.916], [7.847, 4.108, 8.411], [8.71, 9.29, 1.596], [7.177, 3.008, 5.542], [2.516, 7.759, 10.286], [3.509, 2.169, 4.828], [4.899, 1.061, 6.359], [5.424, 9.297, 6.053], [2.395, 5.571, 9.213], [11.161, 1.635, 8.715], [5.379, 6.281, 9.715], [10.94, 6.802, 4.109], [8.148, 6.776, 3.066], [2.938, 7.824, 7.355], [4.203, 9.8, 8.275], [9.384, 4.074, 3.727], [1.875, 11.293, 1.87], [1.011, 8.096, 1.646], [0.9, 4.053, 4.667], [3.484, 4.99, 6.284], [1.584, 3.226, 7.353], [9.009, 10.327, 9.925], [10.073, 3.217, 6.553], [6.526, 4.27, 2.859], [10.712, 9.156, 0.399], [2.814, 10.296, 5.586], [2.435, 1.987, 9.454], [6.129, 6.966, 7.619]]}}, "run_times": ["melt and quenches on learned NEPs in LAMMPS, and an anneal on PET-MAD-S 1.6, 6 runs (116 to 122 atoms): 5,813 to 6,096 s each on 4 vCPUs (AMD EPYC).", "r²SCAN+rVV10 relaxation in VASP, 6 runs (116 to 122 atoms): 488 to 865 s each on 16 vCPUs (AMD EPYC, Intel Xeon).", "r²SCAN response to a field in VASP, 3 runs (116 to 121 atoms): 1,033 to 2,322 s each on 16 vCPUs (AMD EPYC).", "r²SCAN+rVV10 force constants in VASP, 3 runs (116 to 121 atoms): 619 to 1,128 s each on 16 vCPUs (AMD EPYC).", "r²SCAN+rVV10 elastic constants in VASP, 6 runs (116 to 122 atoms): 721 to 2,945 s each on 16 vCPUs (AMD EPYC, Intel Xeon).", "HSE06 levels in VASP, 4 runs (116 to 121 atoms): 112 to 185 s each on 16 vCPUs (AMD EPYC).", "r²SCAN optical spectrum in VASP, 4 runs (116 to 121 atoms): 398 to 1,205 s each on 16 vCPUs (AMD EPYC).", "r²SCAN response to a field in VASP, with no result: 95 s on 16 vCPUs (AMD EPYC)."]}